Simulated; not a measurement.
{"formula": "La2MnN3", "space_group": "P1", "property": "orbital make-up of the electronic states", "method": {"name": "r²SCAN, with Löwdin's projections of the states", "program": "our DFT code", "known_error": "In our tests on 61 crystals, our DFT code and VASP agreed within 0.05 eV on a centre and 1 point on a share nine times in ten, but another choice of orbitals often changes a share by 10 to 60% of itself, and typically moves a centre by 0.1 eV, or by 0.3 for an early metal's d and 0.7 for a metal's p."}, "notes": ["Our DFT code projects the states on free atoms' orbitals, made orthogonal by Löwdin's method, and our own script averages over energy, so counts and shares are approximate.", "A shell's centre is the mean energy of the middle 80% of its filled states, over all its element's atoms, and its marks are the means around their 10% and 90% points. Its count includes its share of the bonds, so a formally empty shell has one too.", "What a shell has below the lowest energy that is counted, as in the 2s bands of N, O and F, is left out, so its count can be short.", "Energies are from the Fermi level, and states are counted down to −12 eV. A shell may have gaps between its marks, so its centre is a mean and needn't be a level. Weight in a distant band can pull a mark far out, and the centre too.", "Densities of states are of both spins, and are converged to about 5%, except beside narrow peaks and in dips. Those at the Fermi level are averaged over about 0.1 eV, so beside a steep edge they take in its tail.", "The rest of the states lies in shells that aren't named, such as most elements' outer s, or in no orbital, as between the atoms. Most metals' empty p shells aren't projected on, so their neighbours' counts and shares take in part of that weight.", "The d shell of La is wide enough to take in part of the neighbours' states, so its weight in the filled states and at the Fermi level can be too high.", "The f shell of La is empty in the free atom, so its count is mixed in from other states, and its weight in the filled states and at the Fermi level depends much on the projection.", "The remaining notes are on the crystal's structure and ground state.", "r²SCAN can give a metal moments that are too large, or that the real one lacks, and can choose the wrong order."], "caution": "The crystal's structure or ground state is in some doubt; see the notes after the results.", "values": {"filled_shells": {"La 5d": {"electrons_per_atom": 1.5, "centre_eV": -3.11, "lower_mark_eV": -4.8, "upper_mark_eV": -1.0}, "La 4f": {"electrons_per_atom": 0.2, "centre_eV": -2.25, "lower_mark_eV": -4.3, "upper_mark_eV": -0.6}, "Mn 3d": {"electrons_per_atom": 5.2, "centre_eV": -3.35, "lower_mark_eV": -5.4, "upper_mark_eV": -0.8}, "N 2p": {"electrons_per_atom": 4.0, "centre_eV": -3.29, "lower_mark_eV": -5.1, "upper_mark_eV": -1.4}}, "states_at_the_fermi_level_per_eV_per_atom": 0.12, "mean_states_per_eV_per_atom_in_ranges_from_the_fermi_level": {"−1.5 to 0 eV": 0.37, "−0.3 to 0 eV": 0.12, "0 to 0.3 eV": 0.18, "0 to 1.5 eV": 0.35}, "shares_at_the_fermi_level_percent": {"Mn 3d": 37, "N 2p": 29, "La 5d": 22, "La 4f": 6, "the rest": 7}, "states_at_the_fermi_level_per_eV_per_atom_of_its_element": {"La 5d": 0.08, "La 4f": 0.022, "Mn 3d": 0.26, "N 2p": 0.07}}, "structure": {"cell": {"a": 5.51, "b": 6.171, "c": 12.059, "alpha": 88.31, "beta": 86.34, "gamma": 63.71}, "sites": [["La", "1a", 0, 0, 0], ["La", "1a", 0.0623, 0.8098, 0.3008], ["La", "1a", 0.1856, 0.6155, 0.7128], ["La", "1a", 0.3832, 0.1917, 0.226], ["La", "1a", 0.484, 0.9992, 0.7918], ["La", "1a", 0.6062, 0.8147, 0.4956], ["La", "1a", 0.68, 0.6153, 0.0796], ["La", "1a", 0.9131, 0.1953, 0.5685], ["Mn", "1a", 0.302, 0.3992, 0.981], ["Mn", "1a", 0.3356, 0.41, 0.475], ["Mn", "1a", 0.7536, 0.4052, 0.3179], ["Mn", "1a", 0.7784, 0.3985, 0.8127], ["N", "1a", 0.0297, 0.4157, 0.3971], ["N", "1a", 0.0353, 0.4075, 0.8997], ["N", "1a", 0.1741, 0.7652, 0.5192], ["N", "1a", 0.175, 0.6008, 0.1058], ["N", "1a", 0.3822, 0.2104, 0.6165], ["N", "1a", 0.4509, 0.5723, 0.8973], ["N", "1a", 0.5032, 0.0676, 0.0135], ["N", "1a", 0.5615, 0.757, 0.2723], ["N", "1a", 0.6671, 0.1655, 0.3951], ["N", "1a", 0.707, 0.6065, 0.687], ["N", "1a", 0.8755, 0.2167, 0.1789], ["N", "1a", 0.916, 0.0597, 0.7835]], "relaxed_in": "r²SCAN", "starting_structure": "a calculated one from the Alexandria database"}, "ground_state": {"method": "r²SCAN", "program": "our DFT code", "energy_above_hull_meV_per_atom": 9, "magnetic_order": "ferrimagnetic"}, "notes_on_the_results": {"notes": ["Within 1.5 eV of the Fermi level the density of states, per eV and atom and averaged over about 0.1 eV, is highest (0.48) at −1.45 eV. It stays above half of that from −1.63 to −0.28 eV, which reaches beyond those 1.5 eV. Within 1.5 eV of the Fermi level it is lowest (0.10) at −0.10 eV.", "The remaining notes are on the crystal's structure and ground state.", "The crystal's relaxation began in space group C2/c with 24 atoms in the primitive cell, and didn't keep that symmetry.", "The crystal lies 9 meV per atom above another structure of this formula, one built by analogy with a form of Ce₂MnN₃, in space group Immm.", "Against the structure on which the magnetic orders were first compared, the lowest one's relaxation shifts atoms by up to 0.20 Å."]}, "run_times": {"this_property": ["Our DFT code, r²SCAN single point with density of states (24 atoms, 147 k-points, 936-point k-mesh for the density of states, spin-polarised): 13 min on 16 vCPUs (AMD EPYC)."]}}